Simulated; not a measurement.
{"material": "amorphous SiO₂/largely crystalline HfO₂ with an oxide layer of 50% Nb and 50% Tm, at 10.9×10¹⁴ cations/cm²", "family": "thinner and thicker dipole layers between amorphous silica and largely crystalline hafnia", "design": {"dopant": "Nb", "codopant": "Tm", "share": 50, "cations": 12}, "added_cations_1e14_per_cm2": {"Nb": 5.44, "Tm": 5.44}, "method": "Learned potentials made this structure. NEP89 quenched the two films, and PET-MAD relaxed them, and then, with every mass set to 25 u, melted the middle of the stack at 5000 K, held it at 3200 K for 4.5 ps, cooled it to 1400 K in 9 ps and then to 100 K, and relaxed it. r²SCAN in our DFT code at 500 eV (PAW, Γ point, dipole correction) then relaxed it for up to 12 steps, towards 0.12 eV/Å. Atoms tagged 0 stayed where the potentials put them, and those tagged 2 moved as one body. The undoped stacks' and crystalline oxides' values were calculated beforehand in our DFT code, with the same PAW files. A threshold shift is the vacuum step of a blank, which is the same stack with a layer of HfO₂, less this stack's. The learned potential is poor for open 4f shells, so it melted Lu in place of Tm, and only the DFT relaxation tells the two apart. There Tm is trivalent, with its 4f electrons held in the core, so their levels are left out of the gap. The blank's layer has as many cations as this one. What HSE06 adds to the blank is taken from a blank with eight. No cell was tested for whether bonds still join the silica to the hafnia.", "check_against_measurements": "At this dose the method failed its check. With La, Al and Y, mean shifts from the blank were 0.37 V off, where predicting no shift gives 0.29, though the three came out in the measured order. From the stack with no layer, which wasn't the check's zero, they were 0.20 V off. The measured values were interpolated or scaled from other doses, and the other elements and quantities are unchecked at this one. No measured shift was compared for Nb. No measured shift was compared for Tm.", "limits": "There is no silicon channel, gate metal or fixed charge, and the layer was put at the interface by hand. The potentials have no explicit long-range electrostatics. PET-MAD's energies favour large dipoles more than r²SCAN's do, so it probably exaggerates differences between layers. The slab's free faces can set its gap. The melt's height is fixed by an assumed volume for each oxide, which the added thickness mostly repeats.", "note": "This is one small glass. Its step scatters from glass to glass by 0.6 to 1.2 V, depending on the layer, so only the mean of many is a prediction. A state's shares are as our DFT code divides it among the atoms, and another division would give other shares.", "caution": "Some of these results are doubtful; see the notes after them.", "zero_of_the_shifts": "The blank only adds HfO₂ to HfO₂, which should shift nothing, yet its vacuum step lies 0.41 ± 0.05 V from that of the stack with no layer, for an unknown cause. So the zero of these shifts is unsure by about that much, and those from the blank were mostly more negative than the measured ones. This layer's mean shift is negative from the blank and positive from the stack with no layer, so the calculation doesn't show which way it moves a threshold.", "threshold_shift_of_all_cells_V": {"mean": -0.107, "standard_error": 0.078, "cells": 128, "mean_from_the_stack_with_no_layer": 0.303}, "r2SCAN": {"vacuum_step_hafnia_less_silica_eV": -1.619, "slab_gap_eV": 3.67, "highest_filled_state_shares": {"O": 0.95, "Si": 0.0, "Hf": 0.02, "Tm": 0.0, "Nb": 0.02}, "lowest_empty_state_shares": {"O": 0.31, "Si": 0.0, "Hf": 0.04, "Tm": 0.01, "Nb": 0.64}, "threshold_shift_V": 0.069, "largest_force_left_eV_per_angstrom": 0.326, "dopants": {"Nb": {"effective_coordination_number": 4.6, "oxygen_bond_angstrom": 1.913, "share_of_its_oxygens_on_Si": 0.23, "share_of_its_oxygens_on_Hf": 0.42}, "Tm": {"effective_coordination_number": 5.43, "oxygen_bond_angstrom": 2.22, "share_of_its_oxygens_on_Si": 0.38, "share_of_its_oxygens_on_Hf": 0.38}}, "Si_O_Si_bridges": 41, "oxygens_on_one_Si": 14, "O_O_bonds": 0}, "structure_from_the_learned_potentials": {"cell_angstrom": [10.5, 10.5, 31.0], "elements": "O Si O Si O O O Si O O Si Si O O Si Si O Si O Si O O O O O O Si O O Si Si O Si O O O O O O O O O Si O Si Si Si Si O O O O O O O O Si Si O O O O Si Si O O Si O O O O Si O O Hf O Hf O O O O O O O Hf Hf O Hf O O O O O O O O O O O Hf O Hf O O O Hf Hf O Hf O Hf O O O O Hf O O O O O Hf Hf Hf O Hf O Hf O O O O O Hf Hf O Hf Hf Hf O Hf O Hf O O Tm O O O O O Tm O Nb O Nb O O O Tm O O Nb Nb O O Tm O O O O Tm O O O Nb Nb Tm O O", "tags": "100110101110011100010110001110011100100000011001011110001000101100111110121121111111111222122111222222212111222122212121222111112221211222211122111111111111111111111111111111111111", "positions_angstrom": [[5.668, 1.407, 12.436], [8.084, 5.656, 6.631], [2.458, 1.23, 7.828], [1.676, 8.113, 16.701], [4.144, 6.151, 9.965], [4.621, 7.228, 5.536], [2.511, 3.049, 9.842], [8.967, 0.831, 7.216], [4.932, 6.243, 12.566], [5.722, 8.017, 10.498], [3.025, 3.125, 11.347], [7.81, 8.662, 6.833], [7.625, 8.585, 8.466], [8.567, 7.409, 10.531], [1.508, 8.081, 12.342], [6.492, 9.095, 9.551], [8.011, 5.58, 8.26], [2.859, 3.557, 5.798], [8.404, 7.239, 6.304], [7.492, 8.735, 14.305], [5.014, 1.647, 7.274], [5.91, 8.318, 14.343], [6.466, 2.201, 15.13], [6.356, 9.006, 6.201], [0.539, 3.223, 7.996], [4.599, 8.04, 8.0], [5.926, 2.555, 11.307], [9.054, 4.914, 10.646], [6.635, 5.576, 10.802], [5.016, 5.669, 5.95], [3.93, 6.607, 8.426], [7.423, 9.854, 10.631], [1.245, 7.394, 9.296], [2.164, 4.175, 12.142], [9.648, 1.973, 6.267], [4.716, 5.544, 7.528], [4.333, 6.04, 15.214], [10.43, 6.488, 8.984], [6.643, 5.344, 5.866], [5.637, 10.237, 8.79], [2.336, 6.854, 8.184], [2.965, 3.714, 7.41], [6.07, 1.26, 8.421], [7.274, 3.288, 11.807], [5.334, 6.506, 11.011], [10.417, 3.417, 6.477], [4.815, 8.59, 6.47], [1.554, 0.734, 11.9], [9.85, 0.458, 8.51], [1.188, 0.778, 10.324], [9.897, 9.651, 10.968], [2.916, 1.618, 12.039], [1.734, 7.38, 10.867], [3.967, 4.629, 5.203], [7.546, 1.38, 7.774], [0.984, 8.976, 9.075], [8.532, 8.858, 11.28], [3.644, 0.997, 6.685], [3.87, 9.921, 6.255], [9.304, 4.615, 6.246], [4.61, 3.509, 11.375], [1.226, 3.705, 5.495], [8.949, 6.125, 9.546], [7.791, 4.817, 11.667], [8.76, 9.914, 6.428], [3.258, 1.998, 5.439], [0.177, 10.223, 9.653], [8.118, 7.43, 15.042], [6.041, 2.115, 9.772], [8.046, 5.409, 13.164], [0.593, 7.06, 16.09], [2.073, 2.758, 8.362], [9.214, 5.625, 17.723], [3.233, 9.168, 23.975], [2.118, 0.88, 16.908], [8.451, 7.908, 22.185], [1.481, 8.054, 24.26], [1.552, 7.537, 22.105], [1.176, 0.117, 21.461], [1.81, 9.706, 12.379], [6.969, 7.804, 20.132], [3.593, 10.04, 20.874], [10.31, 2.773, 20.032], [5.022, 7.801, 22.005], [3.016, 1.253, 21.667], [3.393, 6.529, 21.708], [6.354, 5.483, 16.556], [10.232, 0.141, 25.363], [8.48, 4.238, 25.789], [4.979, 4.238, 25.797], [2.613, 7.507, 13.418], [8.483, 1.433, 25.738], [1.483, 9.492, 25.787], [3.473, 2.265, 19.93], [9.138, 2.455, 14.931], [1.461, 2.575, 22.094], [10.231, 9.168, 23.974], [8.48, 9.49, 25.789], [4.981, 6.681, 25.74], [3.233, 5.388, 25.365], [10.228, 1.391, 23.778], [3.233, 0.138, 25.366], [1.478, 6.682, 25.732], [3.862, 1.682, 17.132], [1.477, 1.434, 25.736], [10.124, 6.733, 21.646], [1.693, 9.156, 20.105], [6.58, 5.058, 19.997], [6.731, 0.139, 25.365], [3.234, 3.918, 23.974], [8.48, 2.803, 24.263], [8.654, 5.447, 21.643], [6.727, 3.919, 23.976], [3.233, 1.392, 23.783], [4.982, 9.489, 25.792], [5.097, 1.146, 18.557], [6.726, 6.642, 23.783], [3.181, 7.687, 20.05], [6.729, 9.17, 23.973], [9.286, 0.468, 19.748], [10.231, 6.641, 23.779], [8.48, 8.054, 24.263], [6.73, 5.387, 25.367], [10.111, 1.475, 21.638], [4.956, 2.365, 22.098], [8.319, 9.273, 20.632], [0.992, 2.402, 17.789], [5.04, 8.669, 19.954], [1.484, 4.24, 25.789], [3.232, 6.642, 23.782], [4.985, 1.432, 25.741], [6.727, 0.833, 17.401], [8.482, 6.68, 25.733], [4.922, 3.926, 20.462], [6.88, 6.319, 21.613], [10.232, 3.916, 23.974], [4.981, 8.051, 24.264], [1.483, 2.803, 24.262], [10.232, 5.388, 25.362], [5.119, 5.245, 22.005], [6.845, 1.446, 21.647], [8.47, 0.115, 22.075], [4.98, 2.801, 24.266], [6.73, 1.393, 23.782], [6.252, 2.389, 19.842], [6.346, 6.124, 14.445], [10.159, 8.358, 20.336], [3.197, 7.561, 16.676], [1.132, 8.028, 18.256], [3.065, 4.857, 20.656], [0.619, 4.6, 14.292], [9.881, 6.399, 14.349], [0.458, 5.685, 20.017], [9.818, 1.737, 18.407], [0.087, 7.626, 12.906], [4.91, 1.785, 14.157], [8.105, 8.752, 12.82], [4.072, 0.229, 14.696], [1.651, 0.02, 18.664], [7.427, 4.62, 18.157], [4.004, 3.351, 14.206], [8.411, 2.62, 22.105], [0.397, 6.171, 18.191], [7.913, 1.215, 16.046], [4.6, 4.385, 18.325], [7.753, 10.174, 14.978], [1.726, 3.658, 19.554], [8.435, 2.777, 17.679], [0.39, 1.563, 12.688], [5.146, 7.137, 18.394], [6.401, 10.305, 20.462], [3.126, 5.335, 13.554], [9.582, 0.571, 16.885], [1.48, 1.91, 15.241], [1.87, 9.529, 15.954], [0.29, 2.752, 14.192], [4.549, 5.916, 17.237], [3.831, 8.596, 14.812], [4.614, 9.798, 18.396], [1.761, 5.05, 17.79]]}, "structure_after_r2SCAN": {"cell_angstrom": [10.5, 10.5, 31.0], "elements": "O Si O Si O O O Si O O Si Si O O Si Si O Si O Si O O O O O O Si O O Si Si O Si O O O O O O O O O Si O Si Si Si Si O O O O O O O O Si Si O O O O Si Si O O Si O O O O Si O O Hf O Hf O O O O O O O Hf Hf O Hf O O O O O O O O O O O Hf O Hf O O O Hf Hf O Hf O Hf O O O O Hf O O O O O Hf Hf Hf O Hf O Hf O O O O O Hf Hf O Hf Hf Hf O Hf O Hf O O Tm O O O O O Tm O Nb O Nb O O O Tm O O Nb Nb O O Tm O O O O Tm O O O Nb Nb Tm O O", "tags": "100110101110011100010110001110011100100000011001011110001000101100111110121121111111111222122111222222212111222122212121222111112221211222211122111111111111111111111111111111111111", "positions_angstrom": [[5.684, 1.571, 12.655], [8.084, 5.656, 6.631], [2.458, 1.23, 7.828], [1.644, 8.466, 16.478], [4.177, 6.143, 9.955], [4.621, 7.228, 5.536], [2.469, 3.156, 9.848], [8.967, 0.831, 7.216], [4.997, 6.296, 12.53], [5.742, 8.034, 10.484], [3.106, 3.031, 11.313], [7.81, 8.662, 6.833], [7.625, 8.585, 8.466], [8.593, 7.437, 10.516], [1.573, 8.087, 12.255], [6.51, 9.117, 9.553], [8.011, 5.58, 8.26], [2.859, 3.557, 5.798], [8.404, 7.239, 6.304], [7.567, 8.864, 14.285], [5.014, 1.647, 7.274], [5.982, 8.484, 14.277], [6.882, 2.544, 15.047], [6.356, 9.006, 6.201], [0.539, 3.223, 7.996], [4.599, 8.04, 8.0], [5.938, 2.549, 11.366], [9.1, 4.924, 10.624], [6.684, 5.592, 10.763], [5.016, 5.669, 5.95], [3.93, 6.607, 8.426], [7.445, 9.876, 10.624], [1.242, 7.394, 9.273], [2.204, 3.832, 12.384], [9.648, 1.973, 6.267], [4.716, 5.544, 7.528], [4.41, 6.355, 15.11], [10.43, 6.488, 8.984], [6.643, 5.344, 5.866], [5.637, 10.237, 8.79], [2.336, 6.854, 8.184], [2.965, 3.714, 7.41], [6.07, 1.26, 8.421], [7.318, 3.292, 11.755], [5.38, 6.519, 10.976], [10.417, 3.417, 6.477], [4.815, 8.59, 6.47], [1.698, 0.699, 11.775], [9.85, 0.458, 8.51], [1.248, 0.781, 10.226], [9.926, 9.707, 10.96], [3.124, 1.471, 11.792], [1.787, 7.332, 10.816], [3.967, 4.629, 5.203], [7.546, 1.38, 7.774], [0.984, 8.976, 9.075], [8.574, 8.891, 11.258], [3.644, 0.997, 6.685], [3.87, 9.921, 6.255], [9.304, 4.615, 6.246], [4.64, 3.553, 11.327], [1.226, 3.705, 5.495], [8.95, 6.141, 9.539], [7.829, 4.812, 11.627], [8.76, 9.914, 6.428], [3.258, 1.998, 5.439], [0.193, 10.237, 9.635], [8.143, 7.507, 14.99], [6.026, 2.025, 9.841], [8.109, 5.436, 13.106], [0.455, 7.519, 15.892], [2.073, 2.758, 8.362], [8.916, 6.204, 17.674], [3.266, 9.69, 23.588], [2.788, 1.085, 16.667], [8.453, 8.411, 21.802], [1.514, 8.575, 23.874], [1.581, 8.109, 21.701], [1.22, 0.584, 21.151], [1.956, 9.68, 12.26], [6.937, 8.441, 19.757], [3.565, 10.473, 20.54], [10.601, 3.13, 19.567], [5.048, 8.336, 21.584], [3.036, 1.742, 21.277], [3.396, 7.043, 21.344], [6.332, 5.502, 16.527], [10.265, 0.662, 24.976], [8.514, 4.76, 25.403], [5.012, 4.759, 25.41], [2.661, 7.535, 13.334], [8.516, 1.954, 25.352], [1.517, 10.014, 25.4], [3.599, 2.734, 19.58], [9.623, 2.559, 14.722], [1.496, 3.036, 21.759], [10.264, 9.69, 23.587], [8.513, 10.012, 25.402], [5.014, 7.203, 25.353], [3.266, 5.91, 24.979], [10.262, 1.913, 23.392], [3.266, 0.659, 24.979], [1.511, 7.204, 25.345], [4.452, 2.326, 16.683], [1.51, 1.955, 25.349], [10.123, 7.191, 21.268], [1.696, 9.569, 19.815], [6.377, 5.69, 19.517], [6.765, 0.66, 24.979], [3.267, 4.44, 23.588], [8.513, 3.324, 23.877], [8.601, 5.97, 21.109], [6.76, 4.441, 23.589], [3.266, 1.913, 23.397], [5.015, 10.011, 25.406], [5.484, 1.651, 18.226], [6.759, 7.164, 23.397], [3.248, 8.125, 19.628], [6.762, 9.692, 23.587], [9.511, 0.873, 19.463], [10.264, 7.162, 23.392], [8.513, 8.575, 23.876], [6.763, 5.909, 24.981], [10.199, 1.974, 21.225], [5.026, 2.896, 21.723], [8.369, 9.792, 20.246], [1.536, 2.661, 17.406], [4.999, 9.238, 19.518], [1.517, 4.762, 25.402], [3.266, 7.163, 23.395], [5.018, 1.954, 25.355], [7.08, 1.082, 17.24], [8.516, 7.201, 25.346], [4.869, 4.47, 20.179], [6.845, 6.897, 21.167], [10.266, 4.438, 23.587], [5.014, 8.573, 23.878], [1.516, 3.324, 23.875], [10.265, 5.91, 24.976], [5.152, 5.791, 21.681], [6.911, 2.01, 21.282], [8.422, 0.63, 21.686], [5.014, 3.323, 23.879], [6.763, 1.915, 23.395], [6.432, 3.095, 19.425], [6.42, 6.21, 14.361], [10.138, 8.794, 19.988], [3.091, 7.745, 16.462], [1.128, 8.447, 18.025], [2.992, 5.256, 20.603], [0.911, 4.861, 14.23], [9.925, 6.473, 14.22], [0.558, 6.176, 19.72], [10.419, 1.88, 18.018], [0.125, 7.709, 12.789], [5.171, 2.076, 14.45], [8.173, 8.784, 12.795], [4.229, 0.467, 14.948], [1.603, 0.458, 18.351], [7.579, 4.666, 18.066], [4.434, 3.701, 14.173], [8.485, 3.15, 21.691], [0.158, 6.653, 17.902], [8.334, 1.438, 15.846], [4.011, 5.108, 18.237], [7.907, 10.33, 14.885], [1.899, 4.244, 19.032], [8.93, 2.949, 17.321], [0.634, 1.551, 12.63], [5.294, 7.899, 17.861], [6.325, 10.964, 19.986], [3.167, 5.402, 13.564], [9.865, 0.62, 16.667], [2.02, 2.152, 14.996], [2.018, 9.844, 15.744], [0.781, 2.937, 13.962], [4.659, 6.408, 17.068], [3.889, 8.793, 14.632], [4.339, 10.519, 17.997], [1.171, 5.323, 17.305]]}, "notes_on_the_results": {"known_limit": "Where our DFT code holds a lanthanide's 4f shell in the core, it uses pslibrary's PAW files with an added f projector. That projector was set by agreement with VASP, so a repeat in VASP isn't wholly independent. "}, "run_times": ["melt and quench of 2 cells with the learned potential PET-MAD, 64 runs (180 atoms): 2,581 to 5,042 s each on 4 vCPUs (AMD EPYC, Intel Xeon).", "r²SCAN relaxation in our DFT code, 128 runs (180 atoms): 157 to 736 s each on 16 vCPUs (AMD EPYC, Intel Xeon).", "HSE06 single point in our DFT code, 4 runs (180 atoms): 952 to 1,019 s each on 16 vCPUs (AMD EPYC)."]}